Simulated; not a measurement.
{"formula": "Rb2Np3RuO12", "space_group": "R-3m", "property": "magnetic ground state among collinear orders", "method": {"name": "r²SCAN", "program": "dft", "known_error": "On compounds of Ce, Yb and the actinides in our tests, it told rightly whether a magnet has a net moment or is an antiferromagnet in 29 of 41, and gave moments to 30 of 43 that have no magnetic order."}, "notes": ["The moments are spins alone, and a site's is that within a sphere whose radius is about 0.4 of its atom's shortest bond. That holds only a third to three quarters of a 4d or 5d ion's spin.", "A label such as O1 counts that element's sites, in the structure's order.", "The values with spin–orbit coupling rest on a further run, with no atom moved and the spins started along c. All the others leave it out. A small change in an actinide's spin doesn't show that the coupling matters little.", "A partly filled 5f shell has several states in r²SCAN, and a calculation can end in one that is up to 0.1 eV per atom above the lowest, with another gap and another ranking of the magnetic orders.", "The moments on neptunium are the spins alone, without the orbital moment, which opposes the spin and is usually as large or larger. The real moments on neptunium, and their order, may be quite different, or they may vanish.", "Without a U, r²SCAN can turn an insulating oxide or halide with moments into a metal.", "The magnetic orders were compared without spin–orbit coupling, which is strong on Ru, and can change which is lowest.", "r²SCAN can give a metal moments that are too large, or that the real one lacks, and can choose the wrong order."], "caution": "Some of these results are doubtful; see the notes after them.", "structure": {"cell": {"a": 7.778, "c": 17.869}, "sites": [["Rb", "6c", 0, 0, 0.3682], ["Np", "9d", 0.5, 0, 0.5], ["Ru", "3a", 0, 0, 0], ["O", "18h", 0.1207, 0.8793, 0.9392], ["O", "18h", 0.1279, 0.8721, 0.1952]], "relaxed_in": "r²SCAN", "starting_structure": "a calculated one from the Alexandria database"}, "values": {"magnetic_order": "ferrimagnetic", "kind_of_order_is_decided_in_this_method": false, "net_moment_μB_per_formula_unit": 3.0, "magnetisation_T": 0.11, "site_moments_μB": {"Np": [1.03, -0.99], "Ru": 1.1, "O1": [0.06, 0.02], "O2": [0.0, -0.05]}, "spin_polarisation_at_fermi_level_percent": -100, "whole_band_gap_of_the_insulating_spin_eV": 1.11, "with_spin_orbit": {"sizes_of_spin_moments_μB": {"Np": 0.94, "Ru": 1.11}, "net_spin_moment_μB_per_formula_unit": 2.95}, "without_it_on_the_same_k_points": {"sizes_of_spin_moments_μB": {"Np": 1.01, "Ru": 1.1}, "net_spin_moment_μB_per_formula_unit": 3.0}, "list_of_orders": [{"order": "the ground state's order (spins opposed in 1/3 of the Np–Ru pairs at 3.73 Å and 2/3 of the Np–Np pairs at 3.89 Å)", "energy_meV_per_magnetic_atom": -11.2}, {"order": "spins opposed in 1/6 of the Np–Ru pairs at 3.73 Å and 1/3 of the Np–Np pairs at 3.89 Å", "energy_meV_per_magnetic_atom": -7.5}, {"order": "spins opposed in half of the Np–Ru pairs at 3.73 Å and 2/3 of the Np–Np pairs at 3.89 Å", "energy_meV_per_magnetic_atom": -2.6}, {"order": "parallel spins", "energy_meV_per_magnetic_atom": 0}, {"order": "Np opposed to Ru (spins opposed in all of the Np–Ru pairs at 3.73 Å and none of the Np–Np pairs at 3.89 Å)", "energy_meV_per_magnetic_atom": 6.6}]}, "ground_state": {"method": "r²SCAN", "program": "dft", "energy_above_hull_meV_per_atom": 55}, "notes_on_the_results": {"notes": ["By their coarse meshes of k-points, the list's energies can be several meV off.", "The polarisation is averaged over about 0.1 eV, and is negative since it favours the minority spin.", "The magnetic order is undecided, since the lowest states are too close to rank with confidence. One of them has a net moment of 5.0 μB per formula unit, and the values are for another. Spins are opposed in 1/3 of the Np–Ru pairs at 3.73 Å and in 2/3 of the Np–Np pairs at 3.89 Å. The pairs that O bridges at over 140° are Np–O–Ru at 3.73 Å (142°), 1/3 opposed.", "This is the lowest state found from eight collinear starts. The list's distances and energies, per Np or Ru atom, are from rougher runs with fewer k-points, on the structure to which parallel spins first relaxed. With the two compared states relaxed and with the full k-points, this state lies 1.2 meV per Np or Ru atom below parallel spins. The list leaves out further states, from −1.9 up.", "Parallel spins gain 10.9 meV per Np or Ru atom by a distortion that changes the crystal's symmetry, to which an opposed order led, and the comparison allows for that. Much of that gain may come from another filling of the f orbitals, and not from the atoms' moves.", "In its magnetic order, a distortion strains the crystal by up to 0.2% and shifts atoms by up to 0.03 Å, which is averaged out in the structure that is given. Before that averaging, 2/3 of Np has 6 O (2 at 2.01, 2 at 2.08 and 2 at 2.10 Å) and 1/3 has 6 O (2 at 1.96 and 4 at 2.12 Å); Ru has 6 O (4 at 1.95 and 2 at 1.98 Å).", "It is a half-metal, with its gap in the majority spin. r²SCAN puts the filled 5f levels of neptunium too high and the empty ones too low, which can close a gap, and then makes its magnetic order and spin polarisation unreliable.", "Spin–orbit coupling takes the ground state's density of states at the Fermi level from 0.08 to 0.11 per eV per atom."]}}